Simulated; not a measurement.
{"step": "cod* + O* → cyclo[CCH2CH2CHCHCH2CH2CH]* + OH*", "abbreviations": {"cod": "1,5-cyclooctadiene, C8H12"}, "face": "Ru(0001)", "about": "Part of a network of reactions for the thermal atomic layer deposition of Ru on itself. The slab was cut from the crystal at rev-vdW-DF2's lattice (a = 2.711, c = 4.276 Å), and is 6.4 Å thick, with its lowest 50% of atoms held. In rev-vdW-DF2's tests of this slab with Cl, CO and an adatom, a finer k-mesh than the energies' moved an energy of adsorption by up to 0.01 eV (0.5%), a wider cell (where the site was the same) by 0.01 eV (0.6%), and more held layers by 0.07 eV (3.3%), where the percentages are of those energies' mean size.", "method": "Plane-wave PAW DFT in our DFT code. rev-vdW-DF2 made the structures and vibrations, from starts that learned potentials proposed, and r²SCAN+rVV10, optB88-vdW and RPBE are single points on those structures. optB88-vdW is close kin to rev-vdW-DF2, so their agreement shows little, and RPBE has no dispersion, so it binds large fragments too weakly. A star marks what is adsorbed. Each fragment is alone in its cell on a clean face, where a film that grows is crowded and rough. Energies are electronic, with no zero-point energy unless they say so. The slab is Ru64, with its lowest 32 atoms held, in a cell of 1.02 nm² by 25 Å, with a dipole correction. Its k-mesh is 2×2 shifted for structures and 3×3 shifted for energies, which are extrapolated from a Gaussian smearing of 0.2 eV. Each energy had a search for lower electronic states. rev-vdW-DF2's also tested for a magnet, and the other methods have spin only where it found one. Wavenumbers are with the slab held still, so by the reduced mass the stretch of a bond to one of its atoms is too low, by up to about half where that atom is much the lighter. Reactants and products are each at their lowest found, and apart, from runs that aren't among those timed here. Atoms count as bonded within 1.22 times the sum of their covalent radii plus 0.1 Å, and hollows of different stacking aren't told apart.", "search": "The learned potential PET-MAD began 18 scans and 40 guesses with the bonds half made, and refined the lowest, which it also tried at 24 other places. Another learned potential climbed from 32 copies of the lowest tops. DFT tried 3 of the lowest paths, and a lower one may exist. Moves between sites and conformers are taken to be faster than the step. One calculator jumped between all these structures, which is the likely cause of any warning on its trajectory's energy.", "known_errors": ["Against 15 barriers of small molecules on Ru, Rh, Ir and NiAl, derived from measurements (three are those of functionals that match molecular beams, one of them RPBE), the mean absolute error was 0.41 eV (46% of the mean size) in rev-vdW-DF2, 0.50 (55%) in r²SCAN+rVV10, 0.35 (39%) in optB88-vdW and 0.16 (18%) in RPBE. On average rev-vdW-DF2 put the 7 from the gas 0.56 eV (77%) too low, the 5 splittings on the surface 0.29 eV (31%) too low and the 3 recombinations 0.28 eV (22%) too high. In rev-vdW-DF2, 29 differences between them of over 0.2 eV (0.87 on average) were 58% off, and 86% had the right sign. So rev-vdW-DF2 missed our pass mark (0.2 eV and 25%, with differences under 50% off and 85% right in sign). RPBE met it. Trends between faces are barely tested. No measured case had a halogen, a precursor or a large ligand, or was on Mo or a silicide.", "A random 162 steps were searched again on PET-MAD alone, about three times as hard and from another seed. In rev-vdW-DF2 its top was over 0.1 eV lower (about 14% of a typical barrier) in 24, and that much higher in 11. Only 10 of the lower ones were converged saddles that lead to the products, and those were at most 0.5 eV lower.", "As a test of the program alone, VASP made r²SCAN+rVV10 single points on the same structures for 1099 steps of smaller fragments without spin. Its barriers differed from our DFT code's by a mean 0.004 eV (0.6% of their mean size), and by at most 0.03."], "outcome": "The top is a saddle that was converged on DFT's forces, with a negative curvature along its mode. DFT relaxations from its two sides gave the structures before and after it. Those could stop at 0.05 eV/Å, so either may be a shelf and no true minimum.", "top_above_the_reactants_eV": {"rev-vdW-DF2": 1.26, "r²SCAN+rVV10": 1.35, "optB88-vdW": 1.28, "RPBE": 1.28, "range": "0.09 eV, 7% of their mean size (0.09 eV without RPBE)"}, "reaction_energy_eV": {"rev-vdW-DF2": 0.3, "r²SCAN+rVV10": 0.33, "optB88-vdW": 0.32, "RPBE": 0.33, "range": "0.03 eV, 9% of their mean size (0.03 eV without RPBE)", "signs": "agree"}, "rates": {"about": "By transition-state theory, at kT/h over the highest in free energy of the top and the two sides, with no tunnelling, diffusion or count of equivalent paths. Where two fragments meet, a constant is per site, and is to be multiplied by both coverages. The adsorbate's atoms vibrate harmonically on a rigid slab, with imaginary modes and those under 50 cm⁻¹ raised to that, which understates the entropy of what is loosely bound.", "°C": [200, 300, 400], "forward": {"rev-vdW-DF2_zero_point_change_to_the_top_eV": -0.13, "rev-vdW-DF2_prefactor_over_the_top_at_300_°C_per_s": "1.2e+13", "log10_rate_constant_per_s": {"rev-vdW-DF2": [1.0, 3.1, 4.7], "r²SCAN+rVV10": [-0.1, 2.3, 4.0], "optB88-vdW": [0.7, 2.9, 4.5], "RPBE": [0.7, 2.9, 4.5], "range": [1.1, 0.8, 0.7], "range_without_RPBE": [1.1, 0.8, 0.7]}}, "backward": {"rev-vdW-DF2_zero_point_change_to_the_top_eV": -0.1, "rev-vdW-DF2_prefactor_over_the_top_at_300_°C_per_s": "4.4e+12", "log10_rate_constant_per_s": {"rev-vdW-DF2": [3.6, 5.2, 6.3], "r²SCAN+rVV10": [2.8, 4.6, 5.8], "optB88-vdW": [3.5, 5.1, 6.2], "RPBE": [3.6, 5.2, 6.3], "range": [0.8, 0.6, 0.5], "range_without_RPBE": [0.8, 0.6, 0.5]}}}, "in_rev-vdW-DF2": {"apart": {"cod*": "C to 2 Ru (×4); H to 1 Ru (×4)", "O*": "O to 3 Ru", "cyclo[CCH2CH2CHCHCH2CH2CH]*": "C to 2 Ru (×4); H to 1 Ru (×3)", "OH*": "O to 3 Ru"}, "along_the_path": {"before": {"eV_against_the_top_on_the_structures_mesh": -0.7, "parting_C1–H2_Å": 1.11, "forming_H2–O21_Å": 2.0, "bonded": "C to 2 Ru (×4); H to 1 Ru (×4); O to 3 Ru"}, "top": {"eV_against_the_top_on_the_structures_mesh": 0.0, "parting_C1–H2_Å": 1.47, "forming_H2–O21_Å": 1.27, "bonded": "C to 2 Ru (×4); H to 1 Ru (×4); O to 3 Ru"}, "after": {"eV_against_the_top_on_the_structures_mesh": -0.81, "parting_C1–H2_Å": 2.93, "forming_H2–O21_Å": 0.98, "bonded": "C to 2 Ru (×4); H to 1 Ru (×3); O to 2 Ru"}}, "at_the_top": {"bonds_to_the_slab_Å": {"C1–Ru(s)": [2.15, 2.2], "H2–Ru(s)": [1.89], "C3–Ru(s)": [2.25, 2.31], "H4–Ru(s)": [1.87], "C11–Ru(s)": [2.21, 2.29], "H12–Ru(s)": [1.87], "C13–Ru(s)": [2.21, 2.38], "H14–Ru(s)": [1.92], "O21–Ru(s)": [2.04, 2.08, 2.24]}, "own_bonds_Å": {"C1–C3": 1.44, "C3–H4": 1.18, "C3–C5": 1.53, "C5–C8": 1.54, "C8–C11": 1.52, "C11–H12": 1.17, "C11–C13": 1.45, "C13–H14": 1.16, "C13–C15": 1.53, "C1–C18": 1.52, "C15–C18": 1.54}, "bader_charge_e": -1.27, "bader_charges_e": {"C1": -0.35, "C3": -0.2, "C5": 0.05, "C8": 0.04, "C11": -0.2, "C13": -0.18, "C15": 0.05, "C18": 0.04, "O21": -0.94}, "work_function_eV": {"clean": 5.3, "with_it": 3.94}, "d_band_centre_of_the_bonded_atoms_when_clean_eV": -1.46, "largest_move_of_a_slab_atom_Å": 0.44, "wavenumbers_cm-1": "1477i 93 118 141 164 194 218 252 262 304 312 322 329 425 448 454 490 527 654 670 769 786 815 826 856 912 940 969 1002 1007 1023 1031 1091 1134 1138 1170 1193 1198 1219 1260 1269 1281 1303 1308 1341 1380 1395 1410 1414 1421 1425 1442 2129 2177 2304 2866 2875 2900 2904 2924 2931 2977 2981", "structure_Å": "C1 0.00 0.00 1.89; H2 -1.05 1.03 1.81; C3 -0.75 -1.23 2.02; H4 -1.90 -1.09 1.84; C5 -0.56 -2.17 3.20; H6 -1.51 -2.70 3.40; H7 -0.34 -1.57 4.09; C8 0.55 -3.22 2.96; H9 0.09 -4.14 2.55; H10 1.01 -3.51 3.92; C11 1.62 -2.78 1.98; H12 2.37 -3.68 1.87; C13 2.35 -1.52 2.06; H14 3.49 -1.70 1.92; C15 2.14 -0.53 3.19; H16 3.08 0.03 3.35; H17 1.95 -1.10 4.12; C18 1.01 0.48 2.93; H19 1.45 1.42 2.55; H20 0.49 0.74 3.87; O21 -2.02 1.75 1.41; Ru(s) -0.45 0.95 0.02; Ru(s) 0.85 -1.41 0.44; Ru(s) -1.87 -1.48 0.02; Ru(s) 2.21 -3.79 0.01; Ru(s) 3.57 -1.40 0.02; Ru(s) -3.30 0.91 0.06; Ru(s) -1.86 3.32 0.05"}}, "run_times": ["a search for a fragment's poses with the learned potential PET-MAD (84 atoms): 471 s on 16 vCPUs (Intel Xeon).", "a search for a step's saddles with the learned potential PET-MAD (85 atoms): 1,772 s on 16 vCPUs (AMD EPYC).", "rev-vdW-DF2 search for a saddle and its ends in our DFT code, with the learned potential PET-MAD choosing the steps (85 atoms): 886 s on 16 vCPUs (Intel Xeon).", "rev-vdW-DF2 relaxation of a slab in our DFT code (64 atoms): 29 s on 16 vCPUs (AMD EPYC).", "rev-vdW-DF2 single point on a slab in our DFT code, with a search for lower electronic states, 3 runs (64 to 85 atoms): 18 to 1,165 s each on 16 vCPUs (AMD EPYC, Intel Xeon).", "r²SCAN+rVV10 single point on a slab in our DFT code, with a search for lower electronic states, 2 runs (64 to 85 atoms): 115 to 267 s each on 16 vCPUs (AMD EPYC).", "optB88-vdW single point on a slab in our DFT code, with a search for lower electronic states, 2 runs (64 to 85 atoms): 35 to 91 s each on 16 vCPUs (AMD EPYC).", "RPBE single point on a slab in our DFT code, with a search for lower electronic states, 2 runs (64 to 85 atoms): 31 to 45 s each on 16 vCPUs (AMD EPYC).", "searches for saddles and their ends with a learned potential, and not DFT (85 atoms): 16 s on one shared H100.", "rev-vdW-DF2 force constants of an adsorbate by finite differences in our DFT code, 4 runs (85 atoms): 517 to 1,059 s each on 16 vCPUs (AMD EPYC, Intel Xeon)."]}